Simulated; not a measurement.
{"defect": "a vacancy of In", "place": "3.4 Å into the InAs from interface 2, the lower cation-terminated (001) face of InAs under Al₂O₃", "stack": "Al₂O₃ on In-terminated InAs(001)", "series": ["the In vacancy in a stack of Al₂O₃ on In-terminated InAs(001), by its depth at interface 2, the lower cation-terminated (001) face of InAs under Al₂O₃"], "model": "The clean cell has 256 atoms and is 12.2 × 12.2 Å in the plane. It repeats 16 Å of InAs and 13 Å of amorphous Al₂O₃, with no vacuum. The cell is a periodic stack of 16 Å of InAs(001), at its own r²SCAN lattice in the plane, and 13 Å of amorphous Al₂O₃, of about 3.2 g/cm³. The channel's two faces have 34 In–O and 2 In–H bonds. The film has just enough oxygen to close every shell. The learned potentials NEP89 and PET-MAD melted the film and cooled it over about 140 ps, with restraints that kept the faces' chosen bonds, the layers and a small dipole, and kept it from crystallising. It was chosen from several such quenches for a clean gap and a weak field in the channel, in r²SCAN. r²SCAN made and undid 24 defects in it, to let it settle, and relaxed its atoms and its period. A real interface has many local structures, and this is only one model.", "method": "Plane-wave PAW DFT in our DFT code, with waves that fade out about a cutoff of 510 eV and end at 561, the one k-point (¼, ¼, ¼) and 0.01 eV of Gaussian smearing. The meta-GGA r²SCAN and the screened hybrid HSE06 each relaxed all the atoms, at a fixed lattice. The learned potential PET-MAD, which knows no charge, relaxed 70 starts near this site and proposed 32 forms. Rough neutral single points, and then the relaxed states' orbitals, suggested which charges could be stable with the Fermi level between about -0.2 and 1.2 eV on HSE06's scale below. No charge past ±4 was tried, nor past ±2 in a cell that differs from the clean one only by an O atom or an added H. r²SCAN relaxed the likeliest forms, and some that were built by rule, with the charge +3, +2, +1, 0, −1, −2 or −3. In each charge that it held, it also relaxed any new form among the lowest two that another learned potential found from those forms and 32 or more distortions. That search had two rounds, whose starts and forms are counted together, repeats included. The second had more and other distortions, and handed up to twice as many forms to r²SCAN. In the end each charge's Gaussian was moved across the layers from the defect's centre, by its fitted dipole over that charge and by 4 Å at most. The dipole was fitted again there, and that correction is the one used unless it gave a lower energy. The forms were then ranked again. HSE06 relaxed the lowest of them and further starts, with the charge +3, +2, +1, 0, −1, −2 or −3. Each charge's lowest state was then solved again, in every functional, with a free spin and a search for lower electronic states. A charge counts only if it stays at the defect. Its periodic images are removed by this study's own solution of Komsa and Pasquarello's model, with a Gaussian charge and a fitted dipole between layers of calculated permittivity, lined up at the far atoms. As a check, HSE06 relaxed each state again in a cell of twice the area, without that search. A layer's band edges are calculated apart, in the same functional on a k-mesh, and lined up by the potential at its inner atoms. They are the bulk material's, and lack a thin layer's confinement, though a monolayer's are those of the lone sheet. A crystal's have r²SCAN's shift from spin–orbit coupling, which nothing else has, and a glass's lie in the tails of its bands. No energy has vibrations or temperature.", "known_errors": "Against 10 measured levels of dangling bonds at Si and SiC under SiO₂, HSE06 was 0.58 eV off on average (28% of the gap). That failed our check, as it did no better between like cases than predicting no change. On Si its +1/0 levels were on average 0.31 eV too low (28%), and its 0/−1 levels 0.13 eV too high (12%). On SiC those of a C adatom over a second-layer C, which may not be the measured centre, were 2.01 eV too high (62%). Against 46 measured levels of main-group defects in bulk crystals, placed in the middle of such stacks' channels, HSE06 gave a value for 43, and was 0.13 eV off on average (7% of the gap). That missed our marks, but beat predicting no change between like cases. Against 24 measured levels of transition metals placed likewise, HSE06 was 0.18 eV off on average (13% of the gap). That passed our check. Against 9 measured levels in insulators, which are less surely assigned, HSE06 gave a value for 7, and was 0.54 eV off on average (8% of the insulator's calculated gap), mostly too low. That missed our marks, but beat predicting no change between like cases. Against 36 measured valence offsets at insulators, HSE06 was 0.73 eV off on average (36% of their size), mostly too low. That missed our marks, but beat predicting no change between like cases. HSE06's isotropic hyperfine couplings were a median of 22% from 9 measured ones. That missed our marks, but beat predicting no change between like cases. This stack's HSE06 barrier for holes from InAs into amorphous Al₂O₃, as a mean over its interfaces, is 0.59 eV (22%) under the median of 2 laboratories' measurements. This stack's HSE06 barrier for electrons from the valence edge of InAs into amorphous Al₂O₃, as a mean over its interfaces, is 0.10 eV (3%) under the median of 2 laboratories' measurements. A 4×4 k-mesh moved r²SCAN's formation energies of seven defects by up to 0.03 eV (about 1%) in a stack on Si that is 12 Å wide, and a Si vacancy's by 0.18 eV (about 5%) in one of 11 Å. The search for forms had one round unless the method says two, and it can miss a lower one, above all in a glass. After one round, a harder search put some charge over 0.1 eV lower in r²SCAN in 18 of 70 random defects, by 0.55 eV on average (19% of those formation energies) and up to 1.3. After two, a third round did so in 8 of 50 others, by 0.47 eV on average (23% of those formation energies) and up to 1.0. A state with fewer than two unpaired electrons had our DFT code's light search for lower electronic states, and its standard one lowered none of 180 such states. In 139 defects, VASP's r²SCAN levels on the same structures differed by 0.02 eV on average (0.8% of the first layer's HSE06 gap).", "notes": ["In HSE06's charge +3, +2, +1 and 0 a neighbouring As has moved into the vacant site and left its own, which makes another defect. So a level between such a charge and another joins two different defects.", "A cell of twice the area moves HSE06's energy of charge +1 by -0.22 eV, so the values aren't converged to better than that.", "In a cell of twice the area, charge +2, −2 and −3 relaxed to other bonds, which is part of its change there.", "At a level outside the gap of InAs, one of the two charges would in time give its carrier to those bands. It stays at the defect here, since this thin cell's gap is wider or its own atoms hold it."], "conventions": "Edges, levels and orbitals count from each functional's own valence edge of InAs, where that layer comes nearest to the defect. A formation energy has the Fermi level there, and exchanges atoms with tetragonal In. A solid element has its r²SCAN structure, a dense k-mesh, and no spin unless it's Cr, Mn, Fe, Co or Ni. A hybrid's energy for a metal is a doubtful zero, as the program often warned there of an unstable state, and its search lowered Co and Ni by 0.1 to 0.3 eV an atom. Atoms keep their numbers in the clean stack. The near atoms' places count from the defect's centre, with z across the layers. Each is at its periodic image nearest that, so a bond may cross the cell's edge. An IAO charge is an atom's charge in our DFT code's intrinsic atomic orbitals. A distortion includes any shift of whole layers against each other, which so small a cell can exaggerate.", "the_site_in_the_clean_stack_in_HSE06": {"atoms": [{"atom": "In20", "bonds_angstrom": ["As 2.650", "As 2.666", "As 2.675", "As 2.687"], "bond_angles_degrees": [105.3, 107.5, 107.7, 109.8, 111.9, 114.4], "iao_charge": 0.29}], "distances_between_its_neighbours_angstrom": [4.25, 4.29, 4.32, 4.35, 4.42, 4.51]}, "band_edges_eV": {"HSE06": {"InAs": {"valence": 0.0, "conduction": 0.25}, "amorphous Al₂O₃": {"valence": -1.82, "conduction": 3.62}}, "HISS": {"InAs": {"valence": 0.0, "conduction": 0.55}, "amorphous Al₂O₃": {"valence": -2.32, "conduction": 4.18}}, "TASK": {"InAs": {"valence": 0.0, "conduction": 0.57}, "amorphous Al₂O₃": {"valence": -1.34, "conduction": 4.77}}, "r²SCAN": {"InAs": {"valence": 0.0, "conduction": -0.02}, "amorphous Al₂O₃": {"valence": -1.23, "conduction": 3.14}}}, "lowest held charges as the Fermi level rises through the gap of InAs": {"HSE06": ["+3", "+2", "+1"], "HISS": ["+3", "+2", "+1"], "TASK": ["+1", "−3"], "r²SCAN": ["+1"]}, "charge_transition_levels": [{"charges": "+3/+2", "eV": {"HSE06": 0.0, "HISS": 0.14, "TASK": -0.45, "r²SCAN": -0.3}, "against InAs": {"in the gap": ["HSE06", "HISS"], "under the valence edge": ["TASK", "r²SCAN"]}, "in_HSE06": {"both_charges_can_be_the_lowest": true, "mass_weighted_distortion_angstrom_root_u": 7.7, "from the edges of InAs, eV": {"over_valence": 0.0, "under_conduction": 0.24}, "from the edges of amorphous Al₂O₃, eV": {"over_valence": 1.82, "under_conduction": 3.62}, "eV in a cell of twice the area": -0.14}}, {"charges": "+2/+1", "eV": {"HSE06": 0.01, "HISS": 0.26, "TASK": -0.31, "r²SCAN": -0.2}, "against InAs": {"in the gap": ["HSE06", "HISS"], "under the valence edge": ["TASK", "r²SCAN"]}, "in_HSE06": {"both_charges_can_be_the_lowest": true, "mass_weighted_distortion_angstrom_root_u": 18.3, "note": "The two charges differ in their bonds, so the distortion and any relaxation energy include that rebonding, which may have a barrier.", "from the edges of InAs, eV": {"over_valence": 0.01, "under_conduction": 0.24}, "from the edges of amorphous Al₂O₃, eV": {"over_valence": 1.82, "under_conduction": 3.61}, "at the fixed atoms of charge +2": {"vertical_level_eV": 0.84, "relaxation_energy_eV": 0.83}, "eV in a cell of twice the area": -0.18}}, {"charges": "+1/0", "eV": {"HSE06": 1.21, "HISS": 1.61, "TASK": 0.93, "r²SCAN": 0.89}, "against InAs": {"over the conduction edge": ["HSE06", "HISS", "TASK", "r²SCAN"]}, "in_HSE06": {"both_charges_can_be_the_lowest": false, "mass_weighted_distortion_angstrom_root_u": 39.4, "note": "The two charges differ in their bonds, so the distortion and any relaxation energy include that rebonding, which may have a barrier.", "from the edges of InAs, eV": {"over_valence": 1.21, "under_conduction": -0.96}, "from the edges of amorphous Al₂O₃, eV": {"over_valence": 3.02, "under_conduction": 2.41}, "at the fixed atoms of charge 0": {"vertical_level_eV": 0.44, "relaxation_energy_eV": 0.76}, "eV in a cell of twice the area": 1.33}}, {"charges": "+1/−3", "eV": {"HSE06": 0.59, "HISS": 0.73, "TASK": 0.43, "r²SCAN": 0.36}, "against InAs": {"over the conduction edge": ["HSE06", "HISS", "r²SCAN"], "in the gap": ["TASK"]}, "in_HSE06": {"both_charges_can_be_the_lowest": true, "mass_weighted_distortion_angstrom_root_u": 31.0, "note": "The two charges differ in their bonds, so the distortion and any relaxation energy include that rebonding, which may have a barrier.", "from the edges of InAs, eV": {"over_valence": 0.59, "under_conduction": -0.35}, "from the edges of amorphous Al₂O₃, eV": {"over_valence": 2.41, "under_conduction": 3.03}, "eV in a cell of twice the area": 0.65}}, {"charges": "0/−1", "eV": {"HSE06": 0.63, "HISS": 0.65, "TASK": 0.48, "r²SCAN": 0.49}, "against InAs": {"over the conduction edge": ["HSE06", "HISS", "r²SCAN"], "in the gap": ["TASK"]}, "in_HSE06": {"both_charges_can_be_the_lowest": false, "mass_weighted_distortion_angstrom_root_u": 23.9, "note": "The two charges differ in their bonds, so the distortion and any relaxation energy include that rebonding, which may have a barrier.", "from the edges of InAs, eV": {"over_valence": 0.63, "under_conduction": -0.39}, "from the edges of amorphous Al₂O₃, eV": {"over_valence": 2.45, "under_conduction": 2.99}, "at the fixed atoms of charge −1": {"vertical_level_eV": -0.19, "relaxation_energy_eV": 0.83}, "eV in a cell of twice the area": 0.83}}, {"charges": "−1/−2", "eV": {"HSE06": 0.08, "HISS": 0.01, "TASK": -0.03, "r²SCAN": -0.22}, "against InAs": {"in the gap": ["HSE06", "HISS"], "under the valence edge": ["TASK", "r²SCAN"]}, "in_HSE06": {"both_charges_can_be_the_lowest": false, "mass_weighted_distortion_angstrom_root_u": 15.9, "note": "The two charges differ in their bonds, so the distortion and any relaxation energy include that rebonding, which may have a barrier.", "from the edges of InAs, eV": {"over_valence": 0.08, "under_conduction": 0.17}, "from the edges of amorphous Al₂O₃, eV": {"over_valence": 1.89, "under_conduction": 3.55}, "eV in a cell of twice the area": 0.06}}, {"charges": "−2/−3", "eV": {"HSE06": 0.46, "HISS": 0.67, "TASK": 0.36, "r²SCAN": 0.28}, "against InAs": {"over the conduction edge": ["HSE06", "HISS", "r²SCAN"], "in the gap": ["TASK"]}, "in_HSE06": {"both_charges_can_be_the_lowest": false, "mass_weighted_distortion_angstrom_root_u": 5.7, "from the edges of InAs, eV": {"over_valence": 0.46, "under_conduction": -0.21}, "from the edges of amorphous Al₂O₃, eV": {"over_valence": 2.27, "under_conduction": 3.16}, "at the fixed atoms of charge −2": {"vertical_level_eV": 0.98, "relaxation_energy_eV": 0.52}, "at the fixed atoms of charge −3": {"vertical_level_eV": 0.25, "relaxation_energy_eV": 0.21}, "eV in a cell of twice the area": 0.37}}], "U = E(q+1) + E(q−1) − 2E(q), in eV, by q": {"+2": {"HSE06": 0.01, "HISS": 0.12, "TASK": 0.14, "r²SCAN": 0.1}, "+1": {"HSE06": 1.2, "HISS": 1.35, "TASK": 1.24, "r²SCAN": 1.09}, "0": {"HSE06": -0.58, "HISS": -0.96, "TASK": -0.45, "r²SCAN": -0.39}, "−1": {"HSE06": -0.56, "HISS": -0.63, "TASK": -0.51, "r²SCAN": -0.71}, "−2": {"HSE06": 0.38, "HISS": 0.65, "TASK": 0.39, "r²SCAN": 0.5}}, "charge_states": [{"charge": "+3", "formation_energy_eV": {"HSE06": 2.34, "HISS": 2.32, "r²SCAN": 3.12}, "in_HSE06": {"net_spin_moment_mu_B": 0, "atoms": [{"atom": "As11", "bonds_angstrom": {"As12": 2.524, "In17": 2.679, "In3": 2.691, "In2": 2.703}, "bond_angles_degrees": [102.6, 105.5, 107.6, 109.0, 114.9, 116.5], "iao_charge": -0.15, "iao_charge_in_the_clean_stack": -0.28}, {"atom": "As27", "bonds_angstrom": {"As12": 2.505, "In36": 2.705, "In19": 2.722, "In35": 2.726}, "bond_angles_degrees": [103.3, 103.9, 109.9, 110.2, 112.2, 116.4], "iao_charge": -0.14, "iao_charge_in_the_clean_stack": -0.26}, {"atom": "As28", "bonds_angstrom": {"As12": 2.482, "In21": 2.675, "In34": 2.677, "In39": 2.713}, "bond_angles_degrees": [105.7, 105.7, 106.2, 107.8, 111.4, 119.3], "iao_charge": -0.14, "iao_charge_in_the_clean_stack": -0.26}, {"atom": "As12", "bonds_angstrom": {"As28": 2.482, "As27": 2.505, "As11": 2.524}, "bond_angles_degrees": [104.2, 104.7, 104.7], "iao_charge": 0.14, "iao_charge_in_the_clean_stack": -0.26}, {"atom": "In4", "bonds_angstrom": {"O108": 2.108, "O102": 2.136, "O158": 2.162, "As9": 2.627}, "bond_angles_degrees": [90.0, 91.2, 106.5, 114.9, 118.2, 126.9], "iao_charge": 1.03, "iao_charge_in_the_clean_stack": 0.85}, {"atom": "In7", "bonds_angstrom": {"O103": 2.0, "O111": 2.007, "O186": 2.274, "As15": 2.688}, "bond_angles_degrees": [73.4, 84.5, 92.9, 102.6, 139.6, 170.3], "iao_charge": 1.11, "iao_charge_in_the_clean_stack": 0.8}, {"atom": "In23", "bonds_angstrom": {"As13": 2.543, "As31": 2.55, "As26": 2.557}, "bond_angles_degrees": [111.6, 117.4, 126.9], "iao_charge": 0.38, "iao_charge_in_the_clean_stack": 0.25}, {"atom": "O121", "bonds_angstrom": {"Al178": 1.677, "Al233": 1.699}, "bond_angles_degrees": [143.6], "iao_charge": -0.93, "iao_charge_in_the_clean_stack": -0.9}], "distances_across_the_defect_angstrom": {"As28–As12": 2.48, "As27–As12": 2.51, "As11–As12": 2.52, "As27–As28": 3.94, "As11–As28": 3.96, "As11–As27": 3.98}, "new_bonds_angstrom": {"In4–O158": 2.16, "In7–O186": 2.27, "As11–As12": 2.52, "As12–As27": 2.51, "As12–As28": 2.48}, "broken_bonds_angstrom": {"In4–As12": 6.01, "In7–As12": 4.94, "As12–In23": 4.58, "O121–Al220": 2.92}, "largest_move_of_a_host_atom_angstrom": {"within 5 Å": 2.7, "beyond": 1.29}, "localised_orbitals": [{"eV": 1.6, "spin": "both", "filling": 0.0, "share_on_the_near_atoms": 0.5, "largest_shares": {"As12": 0.13, "As27": 0.05, "In19": 0.04, "In2": 0.04}}], "included_correction_for_periodic_images_eV": 0.45, "near_atoms_angstrom": {"As12": [0.09, 0.01, 0.11], "As11": [-1.46, 1.54, -1.16], "As27": [-1.41, -1.35, 1.58], "As28": [1.3, 1.5, 1.68], "In3": [-3.15, 0.05, -2.64], "In21": [2.89, 3.02, 0.15], "In19": [-2.82, -3.13, 0.09], "O107": [-1.84, -0.99, -3.72], "In17": [-3.03, 3.08, 0.37], "In2": [-0.3, 3.34, -2.81], "In36": [-0.03, -2.89, 3.32], "In39": [2.95, 0.09, 3.32], "In35": [-3.1, 0.05, 3.2], "In34": [-0.1, 3.13, 3.28], "In23": [3.26, -3.23, 0.75], "As15": [4.31, 1.35, -1.33], "In7": [3.62, -0.29, -3.34], "As26": [1.33, -4.56, 1.77], "As31": [4.59, -1.37, 1.87], "O111": [2.49, 0.89, -4.51], "As9": [-1.65, -4.93, -1.75], "In4": [-0.09, -4.53, -3.83], "O108": [-0.68, -3.11, -5.26], "O102": [2.05, -4.56, -3.84], "O186": [3.24, -1.45, -5.27], "As13": [4.58, -4.34, -1.11], "O103": [5.5, -0.95, -3.2], "Al233": [1.13, 4.95, -5.56], "O158": [-0.12, 6.11, -5.31], "O121": [0.99, 4.14, -7.05], "Al178": [1.2, 2.66, -7.81]}}, "change of HSE06's formation energy in a cell of twice the area, eV": 0.1, "higher_forms_without_the_electronic_search": {"r²SCAN": [{"eV_higher": 0.04, "net_spin_moment_mu_B": 0, "new_bonds_angstrom": {"In4–O158": 2.17, "As11–As12": 2.53, "As12–As27": 2.51, "As12–As28": 2.5}, "broken_bonds_angstrom": {"In4–As12": 6.03, "In7–As12": 4.67, "As12–In23": 4.55, "O121–Al220": 2.88}}, {"eV_higher": 0.13, "net_spin_moment_mu_B": 0, "new_bonds_angstrom": {"In4–O158": 2.19, "In7–O186": 2.38, "As11–As28": 2.53, "As12–As28": 2.53, "As27–As28": 2.54}, "broken_bonds_angstrom": {"In4–As12": 3.67, "In21–As28": 4.61, "As28–In34": 4.98, "As28–In39": 4.88, "O121–Al220": 2.92}}, {"eV_higher": 0.22, "net_spin_moment_mu_B": 0, "new_bonds_angstrom": {"In4–O158": 2.18, "As11–As27": 2.51, "As12–As27": 2.49, "As27–As28": 2.52}, "broken_bonds_angstrom": {"In4–As12": 4.06, "In19–As27": 4.81, "As27–In35": 4.87, "As27–In36": 4.85, "O121–Al220": 2.81}}, {"eV_higher": 0.31, "net_spin_moment_mu_B": 0, "new_bonds_angstrom": {"In2–O158": 2.29, "In3–O201": 2.29, "As11–As12": 2.59, "As11–As27": 2.49, "As11–As28": 2.52, "O186–Al255": 2.13}, "broken_bonds_angstrom": {"In2–As11": 5.47, "In3–As11": 4.6, "As11–In17": 4.67}}, {"eV_higher": 0.91, "net_spin_moment_mu_B": 0, "new_bonds_angstrom": {"In4–O158": 2.17, "In7–O186": 2.26, "As11–As12": 2.54, "As12–As27": 2.44, "As12–As28": 2.51}, "broken_bonds_angstrom": {"In4–As12": 6.97, "In7–As12": 6.22, "As12–In23": 5.34, "As27–In35": 4.63, "O121–Al220": 2.81}}, {"eV_higher": 1.54, "net_spin_moment_mu_B": 0, "new_bonds_angstrom": {"In4–O158": 2.14, "As11–O107": 1.9, "As12–As27": 2.5, "As12–As28": 2.49, "O186–Al255": 2.09}, "broken_bonds_angstrom": {"In4–As12": 5.9, "In7–As12": 4.48, "As11–In17": 5.18, "O121–Al220": 2.96}}]}}, {"charge": "+2", "formation_energy_eV": {"HSE06": 2.34, "HISS": 2.46, "r²SCAN": 2.82}, "in_HSE06": {"net_spin_moment_mu_B": 1, "atoms": [{"atom": "As11", "bonds_angstrom": {"As12": 2.525, "In17": 2.681, "In2": 2.702, "In3": 2.723}, "bond_angles_degrees": [102.3, 105.4, 108.7, 110.3, 114.4, 115.1], "iao_charge": -0.15, "iao_charge_in_the_clean_stack": -0.28}, {"atom": "As27", "bonds_angstrom": {"As12": 2.509, "In36": 2.701, "In35": 2.72, "In19": 2.73}, "bond_angles_degrees": [103.5, 104.4, 109.8, 110.2, 111.7, 116.5], "iao_charge": -0.15, "iao_charge_in_the_clean_stack": -0.26}, {"atom": "As28", "bonds_angstrom": {"As12": 2.489, "In34": 2.665, "In21": 2.701, "In39": 2.705}, "bond_angles_degrees": [105.1, 105.7, 106.4, 109.5, 110.4, 118.9], "iao_charge": -0.15, "iao_charge_in_the_clean_stack": -0.26}, {"atom": "As12", "bonds_angstrom": {"As28": 2.489, "As27": 2.509, "As11": 2.525}, "bond_angles_degrees": [103.9, 105.0, 105.3], "iao_charge": 0.16, "iao_charge_in_the_clean_stack": -0.26}, {"atom": "In7", "bonds_angstrom": {"O103": 2.072, "O111": 2.106, "O186": 2.39, "As15": 2.94}, "bond_angles_degrees": [70.8, 74.8, 87.6, 90.7, 110.0, 148.2], "iao_charge": 0.79, "iao_charge_in_the_clean_stack": 0.8}, {"atom": "In4", "bonds_angstrom": {"O108": 2.114, "O102": 2.131, "O158": 2.161, "As9": 2.631}, "bond_angles_degrees": [89.4, 92.7, 106.5, 114.7, 117.1, 127.7], "iao_charge": 1.02, "iao_charge_in_the_clean_stack": 0.85}, {"atom": "In23", "bonds_angstrom": {"As13": 2.539, "As31": 2.555, "As26": 2.567}, "bond_angles_degrees": [111.8, 116.8, 125.9], "iao_charge": 0.38, "iao_charge_in_the_clean_stack": 0.25}, {"atom": "O121", "bonds_angstrom": {"Al178": 1.678, "Al233": 1.699}, "bond_angles_degrees": [137.3], "iao_charge": -0.93, "iao_charge_in_the_clean_stack": -0.9}], "distances_across_the_defect_angstrom": {"As28–As12": 2.49, "As27–As12": 2.51, "As11–As12": 2.52, "As11–As27": 3.96, "As27–As28": 3.97, "As11–As28": 3.99}, "new_bonds_angstrom": {"In4–O158": 2.16, "In7–O186": 2.39, "As11–As12": 2.52, "As12–As27": 2.51, "As12–As28": 2.49}, "broken_bonds_angstrom": {"In4–As12": 6.05, "In7–As12": 4.65, "As12–In23": 4.54, "O121–Al220": 3.03}, "largest_move_of_a_host_atom_angstrom": {"within 5 Å": 2.72, "beyond": 1.31}, "hirshfeld_spins": {"In7": 0.55, "As15": 0.09}, "hyperfine_couplings_MHz": [{"atom": "In7", "isotope": "In-115", "isotropic": 6977.9, "principal_values": [6876.5, 6881.0, 7176.2]}, {"atom": "As15", "isotope": "As-75", "isotropic": 407.3, "principal_values": [380.1, 383.7, 458.2]}, {"atom": "As12", "isotope": "As-75", "isotropic": 63.8, "principal_values": [62.7, 63.6, 65.1]}, {"atom": "O186", "isotope": "O-17", "isotropic": -36.0, "principal_values": [-48.1, -30.0, -29.9]}], "localised_orbitals": [{"eV": 1.24, "spin": "up", "filling": 0.0, "share_on_the_near_atoms": 0.4, "largest_shares": {"As12": 0.1, "As11": 0.05, "In2": 0.05, "As27": 0.05}}, {"eV": 1.33, "spin": "up", "filling": 0.0, "share_on_the_near_atoms": 0.4, "largest_shares": {"As12": 0.08, "In23": 0.06, "As11": 0.05, "In19": 0.04}}, {"eV": 1.74, "spin": "up", "filling": 0.0, "share_on_the_near_atoms": 0.47, "largest_shares": {"As12": 0.12, "As27": 0.05, "In19": 0.04, "In2": 0.04}}], "included_correction_for_periodic_images_eV": 0.18, "near_atoms_angstrom": {"As12": [0.09, 0.04, 0.11], "As11": [-1.48, 1.54, -1.18], "As27": [-1.43, -1.31, 1.57], "As28": [1.31, 1.55, 1.66], "In3": [-3.2, 0.04, -2.66], "In19": [-2.84, -3.08, 0.05], "In21": [2.98, 3.04, 0.14], "O107": [-1.87, -1.0, -3.71], "In17": [-3.03, 3.1, 0.35], "In36": [-0.04, -2.86, 3.29], "In2": [-0.28, 3.33, -2.81], "In39": [2.93, 0.13, 3.29], "In35": [-3.11, 0.09, 3.19], "In34": [-0.09, 3.16, 3.26], "In23": [3.24, -3.17, 0.7], "In7": [3.27, -0.74, -3.21], "As15": [4.25, 1.37, -1.41], "As26": [1.33, -4.51, 1.75], "As31": [4.59, -1.32, 1.85], "O111": [2.66, 0.79, -4.53], "As9": [-1.66, -4.9, -1.76], "In4": [-0.07, -4.55, -3.83], "O108": [-0.67, -3.11, -5.27], "O103": [5.33, -0.92, -3.23], "O102": [2.06, -4.59, -3.86], "As13": [4.6, -4.33, -1.11], "O186": [3.14, -1.63, -5.42], "Al233": [1.14, 4.88, -5.55], "O158": [-0.1, 6.06, -5.27], "O121": [0.88, 4.13, -7.05], "Al178": [1.21, 2.64, -7.75]}}, "change of HSE06's formation energy in a cell of twice the area, eV": -0.04, "higher_forms_without_the_electronic_search": {"HSE06": [{"eV_higher": 0.04, "net_spin_moment_mu_B": 1, "new_bonds_angstrom": {"In4–O158": 2.16, "As11–As12": 2.52, "As12–As27": 2.51, "As12–As28": 2.5, "O186–Al255": 2.18}, "broken_bonds_angstrom": {"In4–As12": 6.06, "In7–As12": 4.27, "As12–In23": 4.52, "O121–Al220": 2.99}}], "r²SCAN": [{"eV_higher": 0.07, "net_spin_moment_mu_B": 1, "new_bonds_angstrom": {"In4–O158": 2.17, "As11–As12": 2.53, "As12–As27": 2.51, "As12–As28": 2.5, "O186–Al255": 2.2}, "broken_bonds_angstrom": {"In4–As12": 6.03, "In7–As12": 4.24, "As12–In23": 4.49, "O121–Al220": 2.93}}, {"eV_higher": 0.6, "net_spin_moment_mu_B": 1, "new_bonds_angstrom": {"In4–O158": 2.18, "As11–As27": 2.51, "As12–As27": 2.49, "As27–As28": 2.54, "O186–Al255": 2.18}, "broken_bonds_angstrom": {"In4–As12": 4.09, "In19–As27": 4.13, "As27–In35": 4.84, "As27–In36": 4.75, "O121–Al220": 2.91}}, {"eV_higher": 0.71, "net_spin_moment_mu_B": 1, "new_bonds_angstrom": {"In3–O201": 2.31, "In6–O109": 2.49, "As11–As12": 2.58, "As11–As27": 2.5, "As11–As28": 2.53, "O186–Al255": 2.17}, "broken_bonds_angstrom": {"In2–As11": 4.34, "In3–As11": 4.63, "As11–In17": 4.66}}, {"eV_higher": 0.8, "net_spin_moment_mu_B": 1, "new_bonds_angstrom": {"In4–O158": 2.16, "In7–O186": 2.38, "As11–As12": 2.52, "As12–As27": 2.51, "As12–As28": 2.47}, "broken_bonds_angstrom": {"In4–As12": 7.27, "In7–As12": 6.05, "As12–In23": 5.71, "O121–Al220": 2.98}}, {"eV_higher": 1.52, "net_spin_moment_mu_B": 1, "new_bonds_angstrom": {"In4–O158": 2.15, "As11–O107": 1.91, "As12–As27": 2.5, "As12–As28": 2.49, "O186–Al255": 2.08}, "broken_bonds_angstrom": {"In4–As12": 5.91, "In7–As12": 4.02, "As11–In17": 5.18, "O121–Al220": 2.96}}]}}, {"charge": "+1", "formation_energy_eV": {"HSE06": 2.35, "HISS": 2.72, "r²SCAN": 2.62}, "in_HSE06": {"net_spin_moment_mu_B": 0, "atoms": [{"atom": "As11", "bonds_angstrom": {"As12": 2.516, "In17": 2.679, "In2": 2.688, "In3": 2.767}, "bond_angles_degrees": [100.6, 108.1, 110.6, 111.0, 112.3, 113.7], "iao_charge": -0.16, "iao_charge_in_the_clean_stack": -0.28}, {"atom": "As27", "bonds_angstrom": {"As12": 2.498, "In36": 2.699, "In35": 2.707, "In19": 2.745}, "bond_angles_degrees": [104.2, 106.4, 108.5, 109.2, 111.9, 115.9], "iao_charge": -0.15, "iao_charge_in_the_clean_stack": -0.26}, {"atom": "As28", "bonds_angstrom": {"As12": 2.498, "In34": 2.666, "In21": 2.688, "In39": 2.713}, "bond_angles_degrees": [105.0, 105.7, 107.8, 108.1, 109.6, 119.5], "iao_charge": -0.16, "iao_charge_in_the_clean_stack": -0.26}, {"atom": "As12", "bonds_angstrom": {"As28": 2.498, "As27": 2.498, "As11": 2.516}, "bond_angles_degrees": [103.5, 105.8, 107.0], "iao_charge": 0.15, "iao_charge_in_the_clean_stack": -0.26}, {"atom": "In4", "bonds_angstrom": {"O108": 2.094, "O102": 2.133, "O158": 2.175, "As9": 2.638}, "bond_angles_degrees": [89.6, 97.3, 104.5, 113.2, 116.7, 128.2], "iao_charge": 1.02, "iao_charge_in_the_clean_stack": 0.85}, {"atom": "In7", "bonds_angstrom": {"O103": 2.081, "O111": 2.205, "As15": 2.671, "In23": 3.088}, "bond_angles_degrees": [90.2, 95.4, 99.5, 99.9, 100.6, 154.7], "iao_charge": 0.68, "iao_charge_in_the_clean_stack": 0.8}, {"atom": "In23", "bonds_angstrom": {"As13": 2.62, "As31": 2.667, "As26": 2.795, "In7": 3.088}, "bond_angles_degrees": [93.5, 97.6, 98.5, 99.6, 102.8, 154.1], "iao_charge": 0.17, "iao_charge_in_the_clean_stack": 0.25}, {"atom": "O121", "bonds_angstrom": {"Al178": 1.683, "Al233": 1.703}, "bond_angles_degrees": [133.1], "iao_charge": -0.93, "iao_charge_in_the_clean_stack": -0.9}], "distances_across_the_defect_angstrom": {"As28–As12": 2.5, "As27–As12": 2.5, "As11–As12": 2.52, "As11–As27": 3.94, "As27–As28": 3.98, "As11–As28": 4.03}, "new_bonds_angstrom": {"In4–O158": 2.17, "In7–In23": 3.09, "As11–As12": 2.52, "As12–As27": 2.5, "As12–As28": 2.5, "O186–Al255": 2.16}, "broken_bonds_angstrom": {"In4–As12": 6.13, "In7–As12": 4.22, "As12–In23": 3.85, "O121–Al220": 2.95}, "largest_move_of_a_host_atom_angstrom": {"within 5 Å": 2.8, "beyond": 1.31}, "localised_orbitals": [{"eV": 1.85, "spin": "both", "filling": 0.0, "share_on_the_near_atoms": 0.42, "largest_shares": {"As12": 0.11, "As28": 0.04, "In19": 0.04, "As27": 0.04}}], "included_correction_for_periodic_images_eV": 0.05, "near_atoms_angstrom": {"As12": [0.04, 0.1, 0.12], "As11": [-1.53, 1.54, -1.22], "As27": [-1.49, -1.25, 1.56], "As28": [1.28, 1.61, 1.68], "In23": [2.93, -2.42, -0.21], "In7": [3.25, -0.45, -2.56], "In19": [-2.89, -3.02, -0.01], "In36": [0.01, -2.83, 3.16], "In3": [-3.27, -0.02, -2.7], "In21": [2.87, 3.19, 0.2], "O107": [-1.9, -1.01, -3.74], "In2": [-0.28, 3.32, -2.79], "In17": [-2.98, 3.17, 0.33], "In39": [2.96, 0.15, 3.22], "In35": [-3.12, 0.16, 3.2], "In34": [-0.09, 3.26, 3.27], "As26": [1.49, -4.17, 1.43], "As15": [4.33, 1.62, -1.27], "As31": [4.46, -1.33, 1.69], "O111": [2.62, 0.55, -4.42], "As9": [-1.64, -4.84, -1.77], "In4": [-0.03, -4.57, -3.84], "O108": [-0.54, -3.1, -5.25], "O103": [5.13, -1.0, -3.27], "As13": [4.55, -4.3, -1.05], "O102": [2.1, -4.62, -3.87], "Al233": [1.19, 4.78, -5.5], "O158": [-0.08, 5.94, -5.2], "O121": [0.95, 4.1, -7.04], "Al178": [1.26, 2.58, -7.69]}}, "change of HSE06's formation energy in a cell of twice the area, eV": -0.22, "higher_forms_without_the_electronic_search": {"r²SCAN": [{"eV_higher": 0.28, "net_spin_moment_mu_B": 0, "new_bonds_angstrom": {"As11–As28": 2.52, "As12–As28": 2.53, "In21–In34": 3.05, "As27–As28": 2.52}, "broken_bonds_angstrom": {"In21–As28": 3.98, "As28–In34": 4.28, "As28–In39": 4.86}}, {"eV_higher": 0.58, "net_spin_moment_mu_B": 0, "new_bonds_angstrom": {"As11–As27": 2.49, "As12–As27": 2.57, "As27–As28": 2.53, "In35–In36": 3.14}, "broken_bonds_angstrom": {"In19–As27": 4.75, "As27–In35": 4.19, "As27–In36": 4.15}}, {"eV_higher": 0.75, "net_spin_moment_mu_B": 0, "new_bonds_angstrom": {"In4–O158": 2.18, "In7–In23": 3.1, "As11–As12": 2.52, "As12–As27": 2.5, "As12–As28": 2.48, "O186–Al255": 2.17}, "broken_bonds_angstrom": {"In4–As12": 7.34, "In7–As12": 5.53, "As12–In23": 5.15, "O121–Al220": 2.89}}, {"eV_higher": 0.8, "net_spin_moment_mu_B": 0, "new_bonds_angstrom": {"In3–O201": 2.35, "In6–O109": 2.49, "As11–As12": 2.58, "As11–As27": 2.51, "As11–As28": 2.54}, "broken_bonds_angstrom": {"In2–As11": 4.07, "In3–As11": 4.55, "As11–In17": 4.63}}, {"eV_higher": 0.86, "net_spin_moment_mu_B": 0, "new_bonds_angstrom": {"In3–O201": 2.36, "In6–O109": 2.47, "As11–As12": 2.57, "As11–As27": 2.5, "As11–As28": 2.54}, "broken_bonds_angstrom": {"In2–As11": 4.34, "In3–As11": 4.62, "As11–In17": 4.03}}]}}, {"charge": "0", "formation_energy_eV": {"HSE06": 3.56, "HISS": 4.33, "r²SCAN": 3.51}, "in_HSE06": {"net_spin_moment_mu_B": 1, "atoms": [{"atom": "As11", "bonds_angstrom": {"As28": 2.522, "In3": 2.704, "In17": 2.714, "In2": 2.715}, "bond_angles_degrees": [97.0, 106.1, 108.3, 113.9, 114.0, 115.5], "iao_charge": -0.16, "iao_charge_in_the_clean_stack": -0.28}, {"atom": "As27", "bonds_angstrom": {"As28": 2.52, "In19": 2.699, "In36": 2.729, "In35": 2.755}, "bond_angles_degrees": [99.9, 107.9, 110.4, 111.6, 111.8, 114.4], "iao_charge": -0.16, "iao_charge_in_the_clean_stack": -0.26}, {"atom": "As28", "bonds_angstrom": {"As27": 2.52, "As12": 2.521, "As11": 2.522}, "bond_angles_degrees": [103.8, 104.2, 109.8], "iao_charge": 0.14, "iao_charge_in_the_clean_stack": -0.26}, {"atom": "As12", "bonds_angstrom": {"As28": 2.521, "In7": 2.68, "In23": 2.732, "In4": 2.805}, "bond_angles_degrees": [97.2, 99.6, 103.3, 108.4, 114.8, 128.2], "iao_charge": -0.16, "iao_charge_in_the_clean_stack": -0.26}, {"atom": "In21", "bonds_angstrom": {"As29": 2.708, "As15": 2.717, "As10": 2.726, "In34": 3.095}, "bond_angles_degrees": [94.6, 100.2, 101.9, 106.1, 107.0, 143.0], "iao_charge": 0.14, "iao_charge_in_the_clean_stack": 0.27}, {"atom": "In34", "bonds_angstrom": {"As42": 2.686, "As25": 2.775, "As43": 2.779, "In21": 3.095}, "bond_angles_degrees": [90.7, 95.7, 99.0, 99.3, 102.6, 155.8], "iao_charge": 0.12, "iao_charge_in_the_clean_stack": 0.26}, {"atom": "In39", "bonds_angstrom": {"As44": 2.641, "As47": 2.654, "As31": 2.682}, "bond_angles_degrees": [100.4, 103.7, 110.9], "iao_charge": 0.17, "iao_charge_in_the_clean_stack": 0.26}], "distances_across_the_defect_angstrom": {"As27–As28": 2.52, "As28–As12": 2.52, "As11–As28": 2.52, "As27–As12": 3.97, "As11–As27": 3.98, "As11–As12": 4.13}, "new_bonds_angstrom": {"As11–As28": 2.52, "As12–As28": 2.52, "In21–In34": 3.1, "As27–As28": 2.52, "O186–Al255": 2.23}, "broken_bonds_angstrom": {"In21–As28": 4.05, "As28–In34": 4.13, "As28–In39": 4.35}, "largest_move_of_a_host_atom_angstrom": {"within 5 Å": 2.65, "beyond": 0.32}, "hirshfeld_spins": {"In39": 0.22, "In21": 0.14, "In34": 0.06, "As10": 0.05}, "hyperfine_couplings_MHz": [{"atom": "In21", "isotope": "In-115", "isotropic": 2358.6, "principal_values": [2325.0, 2337.8, 2412.9]}, {"atom": "In39", "isotope": "In-115", "isotropic": 1816.3, "principal_values": [1746.5, 1753.1, 1949.2]}, {"atom": "In34", "isotope": "In-115", "isotropic": -308.5, "principal_values": [-332.0, -318.3, -275.3]}, {"atom": "As10", "isotope": "As-75", "isotropic": 185.8, "principal_values": [168.4, 171.5, 217.5]}], "localised_orbitals": [{"eV": 0.49, "spin": "up", "filling": 1.0, "share_on_the_near_atoms": 0.43, "largest_shares": {"In39": 0.17, "In21": 0.12, "In34": 0.06, "As10": 0.05}}, {"eV": 1.19, "spin": "up", "filling": 0.0, "share_on_the_near_atoms": 0.41, "largest_shares": {"As28": 0.1, "As11": 0.04, "As12": 0.04, "In22": 0.04}}, {"eV": 1.23, "spin": "down", "filling": 0.0, "share_on_the_near_atoms": 0.39, "largest_shares": {"As28": 0.1, "As11": 0.04, "As27": 0.03, "As12": 0.03}}], "included_correction_for_periodic_images_eV": 0.0, "near_atoms_angstrom": {"As28": [0.09, 0.04, -0.02], "As27": [-1.41, -1.44, 1.38], "As11": [-1.52, 1.42, -1.39], "As12": [1.31, -1.59, -1.51], "In23": [2.86, -2.84, 0.35], "In21": [2.6, 3.16, 0.54], "In34": [0.61, 2.92, 2.9], "In7": [3.24, -0.09, -2.61], "In17": [-2.89, 3.05, 0.28], "In35": [-2.92, 0.09, 3.1], "O107": [-1.96, -1.14, -3.63], "In19": [-2.94, -3.14, -0.05], "In36": [0.02, -2.9, 3.18], "In3": [-3.37, -0.05, -2.71], "In39": [2.87, 0.33, 3.3], "In2": [-0.32, 3.37, -2.85], "As15": [4.28, 1.72, -1.04], "In4": [0.23, -3.53, -3.22], "As31": [4.41, -1.3, 1.83], "As43": [-1.3, 1.66, 4.49], "As25": [-1.34, 4.54, 1.78], "As10": [1.37, 4.7, -1.33], "As44": [1.56, -1.45, 4.76], "As29": [4.57, 4.66, 1.64], "As42": [1.61, 4.64, 4.7], "As47": [4.62, 1.67, 4.79]}}, "change of HSE06's formation energy in a cell of twice the area, eV": -0.1, "higher_forms_without_the_electronic_search": {"r²SCAN": [{"eV_higher": 0.11, "net_spin_moment_mu_B": 1, "new_bonds_angstrom": {"As11–As27": 2.49, "As12–As27": 2.57, "As27–As28": 2.54, "In35–In36": 3.23}, "broken_bonds_angstrom": {"In19–As27": 4.09, "As27–In35": 4.29, "As27–In36": 4.0}}, {"eV_higher": 0.23, "net_spin_moment_mu_B": 1, "new_bonds_angstrom": {"As11–As27": 2.47, "As12–As27": 2.76, "As27–As28": 2.51, "In35–In36": 3.13}, "broken_bonds_angstrom": {"In19–As27": 4.89, "As27–In35": 4.1, "As27–In36": 4.19}}, {"eV_higher": 0.31, "net_spin_moment_mu_B": 1, "new_bonds_angstrom": {"In3–In17": 3.06, "As11–As12": 2.58, "As11–As27": 2.51, "As11–As28": 2.53}, "broken_bonds_angstrom": {"In2–As11": 4.37, "In3–As11": 4.11, "As11–In17": 3.92}}, {"eV_higher": 0.55, "net_spin_moment_mu_B": 1, "new_bonds_angstrom": {"In7–O186": 2.32, "As27–As28": 2.55}, "broken_bonds_angstrom": {"In19–As27": 4.44}}, {"eV_higher": 0.66, "net_spin_moment_mu_B": 1, "new_bonds_angstrom": {"As11–As28": 2.58}, "broken_bonds_angstrom": {"As28–In39": 4.22}}]}}, {"charge": "−1", "formation_energy_eV": {"HSE06": 4.19, "HISS": 4.98, "r²SCAN": 4.0}, "in_HSE06": {"net_spin_moment_mu_B": 0, "atoms": [{"atom": "As11", "bonds_angstrom": {"As28": 2.58, "In17": 2.652, "In2": 2.678, "In3": 2.91}, "bond_angles_degrees": [97.3, 101.8, 102.3, 108.8, 108.9, 132.5], "iao_charge": -0.16, "iao_charge_in_the_clean_stack": -0.28}, {"atom": "As27", "bonds_angstrom": {"In36": 2.6, "In35": 2.637, "In19": 2.651}, "bond_angles_degrees": [99.1, 99.6, 103.8], "iao_charge": -0.27, "iao_charge_in_the_clean_stack": -0.26}, {"atom": "As28", "bonds_angstrom": {"As11": 2.58, "In34": 2.743, "In21": 2.749}, "bond_angles_degrees": [88.6, 104.0, 105.7], "iao_charge": -0.1, "iao_charge_in_the_clean_stack": -0.26}, {"atom": "As12", "bonds_angstrom": {"In7": 2.599, "In23": 2.633, "In4": 2.652}, "bond_angles_degrees": [95.6, 100.0, 107.3], "iao_charge": -0.29, "iao_charge_in_the_clean_stack": -0.26}, {"atom": "In39", "bonds_angstrom": {"As31": 2.557, "As44": 2.578, "As47": 2.586}, "bond_angles_degrees": [116.8, 118.2, 120.2], "iao_charge": 0.36, "iao_charge_in_the_clean_stack": 0.26}], "distances_across_the_defect_angstrom": {"As11–As28": 2.58, "As27–As28": 3.36, "As28–As12": 3.66, "As27–As12": 4.0, "As11–As27": 4.02, "As11–As12": 4.1}, "new_bonds_angstrom": {"As11–As28": 2.58}, "broken_bonds_angstrom": {"As28–In39": 4.25}, "largest_move_of_a_host_atom_angstrom": {"within 5 Å": 1.32, "beyond": 0.26}, "localised_orbitals": [{"eV": -0.35, "spin": "both", "filling": 1.0, "share_on_the_near_atoms": 0.45, "largest_shares": {"As12": 0.12, "As28": 0.07, "As27": 0.05, "As9": 0.04}}, {"eV": -0.26, "spin": "both", "filling": 1.0, "share_on_the_near_atoms": 0.47, "largest_shares": {"As27": 0.17, "As28": 0.08, "In21": 0.05, "As30": 0.05}}, {"eV": -0.12, "spin": "both", "filling": 1.0, "share_on_the_near_atoms": 0.42, "largest_shares": {"As27": 0.09, "As28": 0.08, "As12": 0.07, "As10": 0.05}}], "included_correction_for_periodic_images_eV": 0.06, "near_atoms_angstrom": {"As28": [0.54, 1.34, 0.74], "As27": [-1.36, -1.34, 1.47], "As11": [-1.25, 1.78, -1.06], "As12": [1.27, -1.42, -1.55], "In23": [2.69, -2.82, 0.17], "In3": [-3.15, 0.04, -2.42], "In21": [2.58, 3.08, 0.1], "In34": [-0.1, 2.97, 2.85], "O107": [-1.93, -0.94, -3.65], "In19": [-2.87, -3.11, 0.2], "In7": [3.3, -0.32, -2.73], "In36": [-0.2, -2.92, 3.17], "In35": [-3.04, -0.11, 3.08], "In17": [-3.02, 3.23, 0.28], "In2": [-0.28, 3.55, -2.83], "In4": [0.41, -3.37, -3.13], "As15": [4.34, 1.65, -1.26], "In39": [3.27, -0.22, 3.6], "As31": [4.44, -1.42, 1.67], "As44": [1.41, -1.52, 4.82], "As47": [4.55, 1.67, 4.82]}}, "change of HSE06's formation energy in a cell of twice the area, eV": 0.09, "higher_forms_without_the_electronic_search": {"HSE06": [{"eV_higher": 0.05, "net_spin_moment_mu_B": 0, "new_bonds_angstrom": {"In7–O186": 2.35, "As11–As27": 2.51, "In19–In36": 3.14, "As27–As28": 2.5}, "broken_bonds_angstrom": {"In19–As27": 3.86, "As27–In36": 3.84}}, {"eV_higher": 0.14, "net_spin_moment_mu_B": 0, "new_bonds_angstrom": {"As11–As28": 2.52, "As12–As28": 2.53, "In21–In34": 3.0, "As27–As28": 2.53, "In34–In39": 3.01, "O186–Al255": 2.18}, "broken_bonds_angstrom": {"In21–As28": 3.98, "As28–In34": 3.97, "As28–In39": 4.24}}, {"eV_higher": 0.17, "net_spin_moment_mu_B": 0, "new_bonds_angstrom": {"Al156–O198": 2.02, "O186–Al255": 2.21}, "broken_bonds_angstrom": {"O198–Al232": 2.88}}], "r²SCAN": [{"eV_higher": 0.07, "net_spin_moment_mu_B": 0, "new_bonds_angstrom": {"As11–As28": 2.53, "As12–As28": 2.54, "In21–In34": 2.99, "As27–As28": 2.54, "In34–In39": 3.03, "O186–Al255": 2.22}, "broken_bonds_angstrom": {"In21–As28": 3.97, "As28–In34": 3.96, "As28–In39": 4.22}}]}}, {"charge": "−2", "formation_energy_eV": {"HSE06": 4.27, "HISS": 4.99, "r²SCAN": 3.77}, "in_HSE06": {"net_spin_moment_mu_B": 1, "atoms": [{"atom": "As11", "bonds_angstrom": {"In2": 2.642, "In17": 2.651, "In3": 2.66}, "bond_angles_degrees": [105.0, 107.5, 118.2], "iao_charge": -0.13, "iao_charge_in_the_clean_stack": -0.28}, {"atom": "As27", "bonds_angstrom": {"In36": 2.616, "In35": 2.639, "In19": 2.657}, "bond_angles_degrees": [98.5, 99.3, 102.9], "iao_charge": -0.28, "iao_charge_in_the_clean_stack": -0.26}, {"atom": "As28", "bonds_angstrom": {"In34": 2.61, "In21": 2.624, "In39": 2.637}, "bond_angles_degrees": [97.6, 99.1, 100.3], "iao_charge": -0.28, "iao_charge_in_the_clean_stack": -0.26}, {"atom": "As12", "bonds_angstrom": {"In7": 2.594, "In23": 2.656, "In4": 2.659}, "bond_angles_degrees": [94.6, 101.6, 108.1], "iao_charge": -0.29, "iao_charge_in_the_clean_stack": -0.26}, {"atom": "O198", "bonds_angstrom": {"Al142": 1.737, "Al217": 1.779, "Al156": 2.017}, "bond_angles_degrees": [92.8, 107.3, 130.4], "iao_charge": -0.9, "iao_charge_in_the_clean_stack": -0.89}, {"atom": "Al232", "bonds_angstrom": {"O150": 1.82, "O141": 1.854, "O125": 1.894, "O218": 1.936, "O129": 2.084}, "iao_charge": 1.32, "iao_charge_in_the_clean_stack": 1.3}], "distances_across_the_defect_angstrom": {"As27–As28": 3.63, "As27–As12": 3.95, "As11–As28": 4.0, "As11–As27": 4.11, "As28–As12": 4.14, "As11–As12": 4.26}, "new_bonds_angstrom": {"Al156–O198": 2.02, "O186–Al255": 2.21}, "broken_bonds_angstrom": {"O198–Al232": 2.88}, "largest_move_of_a_host_atom_angstrom": {"within 5 Å": 0.36, "beyond": 0.55}, "hirshfeld_spins": {"As11": 0.62}, "hyperfine_couplings_MHz": [{"atom": "As11", "isotope": "As-75", "isotropic": 201.7, "principal_values": [-5.9, -1.3, 612.2]}, {"atom": "In17", "isotope": "In-115", "isotropic": -135.3, "principal_values": [-146.9, -140.9, -118.2]}, {"atom": "As12", "isotope": "As-75", "isotropic": 58.2, "principal_values": [44.0, 44.5, 86.1]}, {"atom": "In2", "isotope": "In-115", "isotropic": -73.9, "principal_values": [-85.8, -78.1, -57.8]}], "localised_orbitals": [{"eV": -0.25, "spin": "up", "filling": 1.0, "share_on_the_near_atoms": 0.4, "largest_shares": {"As12": 0.13, "As28": 0.07, "As13": 0.05, "As16": 0.05}}, {"eV": -0.22, "spin": "down", "filling": 1.0, "share_on_the_near_atoms": 0.39, "largest_shares": {"As28": 0.1, "As12": 0.09, "As13": 0.05, "As16": 0.05}}, {"eV": -0.21, "spin": "up", "filling": 1.0, "share_on_the_near_atoms": 0.45, "largest_shares": {"As27": 0.16, "As12": 0.07, "As28": 0.06, "As9": 0.03}}, {"eV": -0.19, "spin": "down", "filling": 1.0, "share_on_the_near_atoms": 0.49, "largest_shares": {"As27": 0.17, "As12": 0.11, "As28": 0.05, "As9": 0.04}}, {"eV": 0.9, "spin": "down", "filling": 0.0, "share_on_the_near_atoms": 0.73, "largest_shares": {"As11": 0.5}}], "included_correction_for_periodic_images_eV": 0.19, "near_atoms_angstrom": {"As27": [-1.29, -1.28, 1.46], "As28": [1.19, 1.38, 1.5], "As12": [1.28, -1.44, -1.53], "As11": [-1.59, 1.71, -1.36], "In23": [2.78, -2.78, 0.21], "In3": [-3.27, 0.03, -2.56], "In19": [-2.82, -3.05, 0.2], "In21": [2.8, 3.08, 0.32], "In7": [3.29, -0.29, -2.69], "In39": [2.87, 0.22, 3.16], "In36": [-0.15, -2.87, 3.19], "In35": [-2.99, -0.08, 3.09], "O107": [-1.99, -1.03, -3.67], "In17": [-3.0, 3.15, 0.36], "In34": [0.06, 3.05, 3.15], "In2": [-0.31, 3.47, -2.85], "In4": [0.42, -3.4, -3.11], "As15": [4.38, 1.64, -1.23], "O125": [-4.46, -1.93, -7.92], "O141": [-2.58, -3.06, -8.75], "O218": [-5.03, -4.44, -6.92], "Al142": [5.5, -5.07, -7.02], "Al232": [-4.3, -3.71, -8.56], "Al217": [4.14, -3.6, -9.51], "O198": [5.24, -4.75, -8.71], "O129": [-4.07, -5.67, -9.2], "O150": [-4.97, -3.25, -10.19], "Al156": [4.28, 5.87, -9.48]}}, "change of HSE06's formation energy in a cell of twice the area, eV": 0.08, "higher_forms_without_the_electronic_search": {"r²SCAN": [{"eV_higher": 0.11, "net_spin_moment_mu_B": 1, "new_bonds_angstrom": {"O186–Al255": 2.25}}, {"eV_higher": 0.29, "net_spin_moment_mu_B": 1}, {"eV_higher": 1.15, "net_spin_moment_mu_B": 1, "new_bonds_angstrom": {"As11–As27": 2.46, "In19–In36": 3.06, "As27–As28": 2.5, "In35–In36": 3.08}, "broken_bonds_angstrom": {"In19–As27": 4.08, "As27–In35": 4.09, "As27–In36": 3.91}}]}}, {"charge": "−3", "formation_energy_eV": {"HSE06": 4.73, "HISS": 5.66, "r²SCAN": 4.05}, "in_HSE06": {"net_spin_moment_mu_B": 0, "atoms": [{"atom": "As11", "bonds_angstrom": {"In2": 2.601, "In17": 2.62, "In3": 2.621}, "bond_angles_degrees": [96.5, 97.3, 106.7], "iao_charge": -0.29, "iao_charge_in_the_clean_stack": -0.28}, {"atom": "As27", "bonds_angstrom": {"In36": 2.606, "In35": 2.636, "In19": 2.662}, "bond_angles_degrees": [99.8, 99.9, 102.5], "iao_charge": -0.27, "iao_charge_in_the_clean_stack": -0.26}, {"atom": "As28", "bonds_angstrom": {"In34": 2.606, "In39": 2.621, "In21": 2.631}, "bond_angles_degrees": [97.2, 100.6, 101.1], "iao_charge": -0.27, "iao_charge_in_the_clean_stack": -0.26}, {"atom": "As12", "bonds_angstrom": {"In7": 2.593, "In23": 2.647, "In4": 2.655}, "bond_angles_degrees": [94.5, 101.7, 108.7], "iao_charge": -0.29, "iao_charge_in_the_clean_stack": -0.26}, {"atom": "O198", "bonds_angstrom": {"Al142": 1.739, "Al217": 1.779, "Al156": 2.008}, "bond_angles_degrees": [93.1, 107.6, 130.5], "iao_charge": -0.9, "iao_charge_in_the_clean_stack": -0.89}, {"atom": "Al232", "bonds_angstrom": {"O150": 1.82, "O141": 1.852, "O125": 1.886, "O218": 1.926, "O129": 2.109}, "iao_charge": 1.32, "iao_charge_in_the_clean_stack": 1.3}], "distances_across_the_defect_angstrom": {"As27–As28": 3.64, "As11–As28": 3.72, "As11–As27": 3.86, "As27–As12": 3.94, "As11–As12": 3.96, "As28–As12": 4.15}, "new_bonds_angstrom": {"Al156–O198": 2.01, "O186–Al255": 2.2}, "broken_bonds_angstrom": {"O198–Al232": 2.9}, "largest_move_of_a_host_atom_angstrom": {"within 5 Å": 0.35, "beyond": 0.57}, "localised_orbitals": [{"eV": 0.02, "spin": "both", "filling": 1.0, "share_on_the_near_atoms": 0.39, "largest_shares": {"As27": 0.12, "As16": 0.07, "As12": 0.06, "As28": 0.05}}, {"eV": 0.06, "spin": "both", "filling": 1.0, "share_on_the_near_atoms": 0.35, "largest_shares": {"As16": 0.08, "As27": 0.07, "As9": 0.05, "As11": 0.05}}, {"eV": 0.13, "spin": "both", "filling": 1.0, "share_on_the_near_atoms": 0.36, "largest_shares": {"As28": 0.11, "As11": 0.06, "As16": 0.04, "As27": 0.04}}, {"eV": 0.33, "spin": "both", "filling": 1.0, "share_on_the_near_atoms": 0.51, "largest_shares": {"As11": 0.17, "As12": 0.12, "As14": 0.06, "As13": 0.06}}], "included_correction_for_periodic_images_eV": 0.44, "near_atoms_angstrom": {"As27": [-1.26, -1.28, 1.46], "As11": [-1.3, 1.51, -1.2], "As28": [1.23, 1.37, 1.52], "As12": [1.31, -1.45, -1.52], "In23": [2.81, -2.79, 0.2], "In3": [-3.15, 0.2, -2.5], "In19": [-2.81, -3.02, 0.18], "In21": [2.8, 3.09, 0.3], "In17": [-2.89, 3.08, 0.16], "In35": [-2.98, -0.06, 3.05], "In7": [3.31, -0.29, -2.68], "In36": [-0.12, -2.87, 3.18], "In39": [2.92, 0.23, 3.17], "O107": [-2.03, -0.96, -3.7], "In34": [0.07, 3.06, 3.12], "In2": [-0.4, 3.34, -2.82], "In4": [0.43, -3.4, -3.09], "As15": [4.41, 1.63, -1.21], "O125": [-4.47, -1.92, -7.91], "O141": [-2.59, -3.05, -8.76], "O218": [-5.04, -4.43, -6.93], "Al142": [5.49, -5.08, -7.01], "Al232": [-4.31, -3.69, -8.55], "Al217": [4.12, -3.6, -9.5], "O198": [5.21, -4.76, -8.7], "O129": [-4.09, -5.68, -9.21], "O150": [-4.98, -3.25, -10.18], "Al156": [4.27, 5.86, -9.47]}}, "change of HSE06's formation energy in a cell of twice the area, eV": -0.02, "higher_forms_without_the_electronic_search": {"r²SCAN": [{"eV_higher": 0.15, "net_spin_moment_mu_B": 0, "new_bonds_angstrom": {"O186–Al255": 2.24}}]}}], "to_add_to_HSE06's_formation_energies_eV": {"with In from InAs that is in equilibrium with the element As": -0.72}, "agreement_of_the_functionals": {"formation_energies_of_one_sign": "7 of 7"}, "run_times": ["r²SCAN relaxation in our DFT code (256 atoms): 126 s on 16 vCPUs (AMD EPYC).", "search of the defect's forms with the learned potential PET-MAD, 2 runs (255 atoms): 303 to 464 s each on 16 vCPUs (AMD EPYC).", "r²SCAN single point with a search for lower states in our DFT code (256 atoms): 169 s on 32 vCPUs (Intel Xeon).", "r²SCAN rough single points on the proposed forms in our DFT code, 4 runs (255 atoms): 201 to 265 s each on 16 vCPUs (AMD EPYC 9755, Intel Xeon 6975P-C).", "r²SCAN relaxation in our DFT code, 73 runs (255 to 256 atoms): 14 to 83 s each on one H100.", "relaxations with a learned potential, and not DFT, 14 runs (255 atoms): 6 to 15 s each on one shared H100.", "r²SCAN single point with a search for lower states in our DFT code, 13 runs (255 atoms): 14 to 39 s each on one H100.", "HSE06 relaxation in our DFT code, 21 runs (255 to 511 atoms): 21 to 160 s each on one H100.", "HSE06 single point with a search for lower states in our DFT code (256 atoms): 52 s on one H200.", "HSE06 single point with a search for lower states in our DFT code, 13 runs (255 atoms): 49 to 101 s each on one H100.", "HISS single point with a search for lower states in our DFT code, 7 runs (255 atoms): 64 to 67 s each on one H100.", "HISS single point with a search for lower states in our DFT code (256 atoms): 79 s on one H200.", "TASK single point with a search for lower states in our DFT code, 7 runs (255 atoms): 15 to 21 s each on one H100.", "TASK single point with a search for lower states in our DFT code (256 atoms): 122 s on 32 vCPUs (AMD EPYC).", "HSE06 relaxation in our DFT code (512 atoms): 60 s on one H200."]}